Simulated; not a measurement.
{"material": "amorphous Zr₆₄Al₃₆ oxide", "family": "amorphous high-κ oxides", "design": {"base": "Zr", "second": "Al", "second_percent": 36, "third": null, "third_percent": 0, "fourth": null, "fourth_percent": 0, "nitrogen": 0}, "nominal_atomic_percent": {"Al": 12.77, "O": 64.54, "Zr": 22.7}, "method": "One cell of this glass, which learned potentials quenched from the melt and DFT then relaxed. One cell's values scatter about the glass's. Springs kept the hot anions from pairing. So fast a quench leaves more disorder than a real glass has, and the composition may really crystallise or unmix. VASP then calculated the cells in r²SCAN+rVV10 at one k-point, without spin. A cell counts as relaxed if no force is over 0.15 eV/Å. A learned potential proposes how the ions follow a strain or a field, and directions in which it slides are pinned. That can leave one cell's modulus a fifth too high. The moduli are Voigt's averages, an upper bound. Neighbours are counted within 1.32 times the cation's usual distance to its three nearest anions, and their means are over the cations. The mean bond length averages each kind of bond's median. The formation energy is from the elements' crystals and molecules, whose runs had their own cutoff and k-meshes, with no correction. The electrons' responses are plain r²SCAN's. The spectrum is of independent electrons on a finer mesh, with the empty bands raised by HSE06's shift. Tauc's line is fitted where α is 30,000 to 200,000 per cm, and no gap is given where it ends well below the cells' lowest transitions. The index is at 633 nm, from ε∞ in a finite field, with that spectrum's dispersion.", "check_against_measurements": {"summary": "Against measurements on dense films and bulk glasses of oxides and oxynitrides, this method's mean error, and its root-mean-square error in a change, were: density 1% low and 5% (45 cases); Young's modulus 18% low and 21% (29 cases); index 1% high and 3% (34 cases); dielectric constant κ 3% low and 37% (76 cases); Tauc gap 13% low and 23% (31 cases, and 1 with no value). Over amorphous materials of all sorts, they were 1% high and 2% for 50 bond lengths, and 1% high and 13% for 53 coordination numbers. No formation energy or thermal conductivity was compared.", "properties": {"density": {"bar": "met", "least_change_taken_as_resolved": "12%"}, "Young's modulus": {"bar": "missed, with an error in a change of 21% (23% among films), against a bar of 11% and 64% for predicting no change", "least_change_taken_as_resolved": "26%"}, "refractive index": {"bar": "missed, with an error in a change of 4.1% among films, against a bar of 3.5% and 19% for predicting no change", "least_change_taken_as_resolved": "7%"}, "dielectric constant κ": {"bar": "missed, with an error in a change of 37% (45% among films), against a bar of 15% and 90% for predicting no change", "least_change_taken_as_resolved": "57%"}, "Tauc gap": {"bar": "missed, with an error in a change of 23%, against a bar of 9% and 39% for predicting no change", "least_change_taken_as_resolved": "26%"}, "mean bond length": {"bar": "missed, with an error in a change of 2.7% among films, against a bar of 2% and 22% for predicting no change", "least_change_taken_as_resolved": "4%"}, "mean coordination number": {"bar": "missed, with an error in a change of 13% (15% among films), against a bar of 10% and 69% for predicting no change", "least_change_taken_as_resolved": "17%"}}}, "known_limit": "In the comparison with measurements, five of nine films with much La or Zr had a calculated κ of 1.6 to 1.8 times the measured one, though two of LaLuO₃ had a third too little. So a rise in κ that comes from adding either may not be real.", "atoms_in_the_cell": {"Al": 12, "O": 64, "Zr": 23}, "density_g_per_cm3": 4.977, "youngs_modulus_gpa": 133.123, "mean_coordination": 6.086, "mean_bond_length_angstrom": 2.055, "formation_energy_ev_per_atom": -3.532, "static_dielectric_constant": 18.47, "refractive_index": 2.065, "tauc_gap_ev": 5.406, "bulk_modulus_gpa": 125.55, "shear_modulus_gpa": 50.3, "electronic_dielectric_constant": 4.138, "hse06_gap_between_levels_at_gamma_ev": 5.333, "failures": [], "structure_from_the_learned_potential": {"cubic_cell_side_angstrom": 10.517, "positions_angstrom": {"Al": [[4.058, 6.112, 7.231], [2.045, 4.032, 2.998], [0.792, 5.444, 5.465], [4.164, 0.182, 3.659], [5.819, 7.837, 2.589], [1.491, 3.814, 7.578], [8.789, 3.605, 5.637], [4.323, 4.012, 9.034], [6.789, 5.255, 7.148], [1.698, 3.517, 0.307], [7.033, 9.678, 5.204], [5.322, 6.842, 9.882]], "O": [[2.729, 2.807, 1.695], [3.117, 2.778, 9.804], [5.65, 6.491, 7.922], [6.67, 5.911, 10.512], [7.796, 2.445, 1.731], [3.231, 9.015, 5.523], [7.042, 9.064, 1.718], [5.569, 2.997, 5.02], [5.943, 8.912, 6.539], [1.602, 10.222, 0.374], [1.799, 7.661, 0.278], [7.884, 3.568, 4.147], [5.541, 3.984, 7.605], [2.973, 9.951, 7.997], [2.926, 7.256, 7.865], [9.589, 5.134, 5.226], [7.911, 0.307, 4.018], [3.895, 5.652, 9.747], [10.237, 6.334, 10.147], [0.476, 5.319, 7.362], [9.814, 8.27, 1.301], [8.796, 1.889, 8.637], [2.698, 0.172, 2.644], [7.998, 3.874, 7.229], [3.175, 1.191, 5.165], [4.426, 8.974, 3.105], [1.522, 4.931, 1.363], [1.409, 5.578, 3.741], [9.678, 2.096, 5.975], [4.658, 1.606, 7.543], [1.373, 7.152, 5.635], [3.512, 3.883, 4.008], [6.015, 8.531, 9.274], [8.67, 9.346, 8.952], [8.635, 3.933, 10.255], [6.764, 5.698, 5.419], [5.532, 0.211, 4.833], [4.167, 0.266, 0.171], [4.054, 5.952, 5.514], [8.177, 6.335, 7.835], [9.758, 7.66, 3.682], [1.846, 8.009, 2.723], [5.609, 3.236, 10.03], [8.451, 9.189, 6.311], [1.546, 3.713, 5.744], [7.182, 8.254, 4.039], [6.727, 6.127, 2.727], [9.561, 0.206, 1.194], [0.31, 0.224, 8.862], [0.507, 10.316, 6.258], [1.075, 4.25, 9.316], [4.389, 6.523, 3.046], [7.195, 0.818, 6.925], [4.788, 7.966, 0.797], [3.189, 4.469, 7.605], [0.598, 7.997, 8.449], [0.435, 2.276, 0.436], [1.756, 2.051, 7.51], [0.935, 2.614, 3.419], [5.25, 1.091, 2.474], [6.91, 0.991, 10.017], [5.665, 3.742, 2.256], [0.073, 0.149, 3.633], [9.125, 5.486, 2.266]], "Zr": [[8.966, 9.393, 2.874], [3.033, 8.999, 1.374], [8.318, 6.31, 4.057], [9.276, 0.345, 7.35], [6.041, 9.871, 0.208], [3.815, 3.019, 5.926], [1.611, 8.706, 6.861], [0.95, 1.019, 2.057], [7.388, 4.644, 1.296], [4.519, 10.324, 6.606], [9.466, 5.112, 8.853], [4.569, 2.314, 1.005], [0.359, 6.596, 1.967], [5.319, 4.979, 3.98], [1.782, 6.368, 9.294], [6.725, 2.254, 8.19], [10.453, 9.044, 10.075], [3.006, 7.376, 4.256], [7.405, 8.204, 7.807], [0.939, 1.55, 5.204], [2.25, 0.88, 9.125], [8.882, 1.84, 0.151], [6.821, 1.976, 3.585]]}}, "structure_relaxed_by_dft": {"cubic_cell_side_angstrom": 10.476, "positions_angstrom": {"Al": [[4.066, 6.071, 7.228], [2.037, 3.993, 2.975], [0.79, 5.413, 5.45], [4.142, 0.175, 3.649], [5.825, 7.807, 2.585], [1.445, 3.789, 7.575], [8.716, 3.595, 5.572], [4.295, 3.998, 8.995], [6.768, 5.267, 7.099], [1.687, 3.485, 0.297], [6.988, 9.65, 5.196], [5.347, 6.819, 9.864]], "O": [[2.694, 2.717, 1.679], [3.101, 2.791, 9.764], [5.659, 6.509, 7.889], [6.735, 5.888, 10.423], [7.765, 2.406, 1.712], [3.229, 9.005, 5.491], [7.049, 9.032, 1.714], [5.56, 2.974, 5.001], [5.879, 8.899, 6.504], [1.579, 10.134, 0.376], [1.844, 7.582, 0.307], [7.799, 3.633, 4.065], [5.468, 4.048, 7.535], [2.942, 9.957, 7.963], [2.953, 7.246, 7.836], [9.554, 5.099, 5.188], [7.894, 0.322, 4.035], [3.931, 5.641, 9.711], [10.195, 6.37, 10.111], [0.437, 5.281, 7.329], [9.81, 8.226, 1.339], [8.736, 1.907, 8.564], [2.679, 0.146, 2.656], [7.925, 3.857, 7.166], [3.17, 1.22, 5.175], [4.426, 8.936, 3.094], [1.552, 4.882, 1.362], [1.41, 5.535, 3.73], [9.601, 2.09, 5.909], [4.605, 1.681, 7.523], [1.407, 7.091, 5.64], [3.521, 3.84, 3.932], [5.937, 8.53, 9.239], [8.583, 9.29, 8.954], [8.658, 3.892, 10.236], [6.744, 5.71, 5.385], [5.511, 0.232, 4.798], [4.134, 0.264, 0.169], [4.037, 5.796, 5.521], [8.16, 6.324, 7.765], [9.742, 7.628, 3.713], [1.868, 7.966, 2.753], [5.598, 3.216, 9.942], [8.404, 9.149, 6.294], [1.575, 3.705, 5.728], [7.145, 8.228, 4.029], [6.723, 6.109, 2.682], [9.522, 0.192, 1.206], [0.247, 0.202, 8.848], [0.495, 10.281, 6.24], [1.04, 4.257, 9.304], [4.4, 6.489, 3.064], [7.11, 0.801, 6.889], [4.82, 7.902, 0.832], [3.12, 4.474, 7.631], [0.623, 7.958, 8.415], [0.47, 2.205, 0.367], [1.65, 2.037, 7.522], [0.907, 2.608, 3.405], [5.24, 1.065, 2.44], [6.867, 1.002, 9.964], [5.635, 3.724, 2.191], [0.083, 0.144, 3.638], [9.129, 5.452, 2.25]], "Zr": [[8.954, 9.361, 2.893], [3.036, 8.941, 1.376], [8.296, 6.288, 4.037], [9.22, 0.345, 7.312], [6.028, 9.847, 0.228], [3.788, 3.109, 5.897], [1.621, 8.682, 6.832], [0.953, 1.001, 2.043], [7.411, 4.611, 1.293], [4.486, 10.355, 6.589], [9.413, 5.127, 8.836], [4.557, 2.305, 0.981], [0.398, 6.562, 1.979], [5.345, 4.926, 3.935], [1.799, 6.34, 9.252], [6.668, 2.279, 8.134], [10.355, 8.963, 10.035], [3.023, 7.331, 4.265], [7.321, 8.171, 7.77], [0.937, 1.542, 5.192], [2.186, 0.878, 9.137], [8.848, 1.804, 0.117], [6.782, 1.948, 3.567]]}}, "run_times": ["melt and quench on the learned potential PET-MAD-S 1.6 (with VASP's single points, to correct its pressure), 6 runs (96 to 104 atoms): 3,636 to 10,516 s each on 4 vCPUs (AMD EPYC, Intel Xeon).", "r²SCAN+rVV10 relaxation in VASP, 6 runs (96 to 104 atoms): 202 to 624 s each on 16 vCPUs (AMD EPYC, Intel Xeon).", "r²SCAN response to a field in VASP, 4 runs (96 to 104 atoms): 701 to 1,647 s each on 16 vCPUs (AMD EPYC, Intel Xeon).", "r²SCAN+rVV10 force constants in VASP, 4 runs (96 to 104 atoms): 539 to 858 s each on 16 vCPUs (AMD EPYC).", "r²SCAN+rVV10 elastic constants in VASP, 6 runs (96 to 104 atoms): 562 to 1,683 s each on 16 vCPUs (AMD EPYC, Intel Xeon).", "HSE06 levels in VASP, 4 runs (96 to 104 atoms): 289 to 324 s each on 16 vCPUs (AMD EPYC).", "r²SCAN optical spectrum in VASP, 4 runs (96 to 104 atoms): 446 to 859 s each on 16 vCPUs (AMD EPYC, Intel Xeon)."]}